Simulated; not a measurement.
{"formula": "Ga2S3", "space_group": "Cc", "property": "orbital make-up of the electronic states", "method": {"name": "r²SCAN, with Löwdin's projections of the states", "program": "our DFT code", "known_error": "In our tests on 61 crystals, our DFT code and VASP agreed within 0.05 eV on a centre and 1 point on a share nine times in ten, but another choice of orbitals often changes a share by 10 to 60% of itself, and typically moves a centre by 0.1 eV, or by 0.3 for an early metal's d and 0.7 for a metal's p."}, "notes": ["Our DFT code projects the states on free atoms' orbitals, made orthogonal by Löwdin's method, and our own script averages over energy, so counts and shares are approximate.", "A shell's centre is the mean energy of the middle 80% of its filled states, over all its element's atoms, and its marks are the means around their 10% and 90% points. Its count includes its share of the bonds, so a formally empty shell has one too.", "Energies are from the valence-band top, and states are counted down to −17 eV. A shell may have gaps between its marks, so its centre is a mean and needn't be a level. Weight in a distant band can pull a mark far out, and the centre too.", "The shares of the highest filled and the lowest empty state are means over any states that are degenerate with them. Those within 0.3 eV can differ, since a flatter band nearby can outweigh that state.", "The rest of the states lies in shells that aren't named, such as most elements' outer s, or in no orbital, as between the atoms.", "The remaining notes are on the crystal's structure and ground state.", "The gap in r²SCAN is typically 20 to 30% too narrow, by our tests."], "structure": {"cell": {"a": 11.254, "b": 6.458, "c": 7.059, "beta": 121.07}, "sites": [["Ga", "4a", 0, 0.0664, 0], ["Ga", "4a", 0.1591, 0.4023, 0.4903], ["S", "4a", 0.0303, 0.4128, 0.1076], ["S", "4a", 0.2021, 0.0893, 0.6343], ["S", "4a", 0.3631, 0.413, 0.117]], "relaxed_in": "r²SCAN", "starting_structure": "a measured one from the Crystallography Open Database"}, "values": {"filled_shells": {"Ga 4s": {"electrons_per_atom": 1.0, "centre_eV": -7.77, "lower_mark_eV": -13.7, "upper_mark_eV": -4.4}, "Ga 4p": {"electrons_per_atom": 1.6, "centre_eV": null, "lower_mark_eV": null, "upper_mark_eV": -2.1}, "S 3p": {"electrons_per_atom": 4.6, "centre_eV": -2.79, "lower_mark_eV": -6.0, "upper_mark_eV": -0.8}}, "shares_within_0.3_eV_of_the_valence_band_top_percent": {"S 3p": 95, "Ga 4p": 3, "the rest": 2}, "shares_within_0.3_eV_of_the_conduction_band_bottom_percent": {"Ga 4s": 48, "S 3p": 25, "Ga 4p": 6, "the rest": 21}, "shares_of_the_highest_filled_state_percent": {"S 3p": 95, "Ga 4p": 2, "the rest": 2}, "shares_of_the_lowest_empty_state_percent": {"Ga 4s": 51, "S 3p": 22, "Ga 4p": 5, "the rest": 23}}, "ground_state": {"method": "r²SCAN", "program": "our DFT code", "energy_above_hull_meV_per_atom": 0, "magnetic_order": "none"}, "notes_on_the_results": {"notes": ["Part of Ga 4p lies far down, among the s bands, which pull its lower mark down to −13.4 eV, and can pull its centre too, which comes out at −6.28 eV, so neither is given as a value."]}, "run_times": {"this_property": ["Our DFT code, r²SCAN single point with density of states (10 atoms, 100 k-points, 1,296-point k-mesh for the density of states): 31 s on 16 vCPUs (AMD EPYC)."]}}